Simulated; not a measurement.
{"formula": "TiNbO4", "space_group": "P2_1/c", "property": "magnetic ordering temperature, exchange couplings and magnons", "method": {"name": "r²SCAN+U (U = 1.4 eV on Ti) fit to collinear orders' energies, with a classical Monte Carlo", "program": "The DFT code and UppASD 6.0.2", "known_error": "On oxides and fluorides with a U it was mostly too low, and came within a quarter of the measured ordering temperature for 7 of 9 in our first test but only 1 of 11 in a second, where it gave 0.1 to 2 times the measured one, and it was far too high for a ferromagnetic iodide."}, "notes": ["The couplings are from the energies of collinear orders, with the relaxed crystal held. 21 runs were made, in cells of up to 24 atoms. The k-meshes have 60 to 120 points.", "The magnons are from linear spin-wave theory without anisotropy.", "The Curie–Weiss temperature is much rougher than an ordering temperature, and can have the wrong sign where couplings compete.", "A coupling's neighbours are the number of such pairs that an atom of its first site has, on average.", "With the same couplings, quantum spins S would have mean-field and Curie–Weiss temperatures (S + 1)/S times as large as these classical ones.", "With a U the couplings and magnons may still be too strong. Classical spins order too low, which can hide that in the temperature.", "The remaining notes are on the crystal's structure and ground state.", "r²SCAN+U can choose the wrong magnetic order, or give one to a crystal that really has none.", "A U can give moments to a compound with one d electron that really has none, as it does the metal SrVO₃, and VO₂, whose ions really pair."], "caution": "The crystal's structure or ground state is in some doubt; see the notes after the results.", "structure": {"cell": {"a": 5.616, "b": 4.728, "c": 5.652, "beta": 114.12}, "sites": [["Ti", "2a", 0, 0, 0], ["Nb", "2d", 0.5, 0, 0.5], ["O", "4e", 0.162, 0.1981, 0.3648], ["O", "4e", 0.3574, 0.7073, 0.665]], "relaxed_in": "r²SCAN+U (U = 1.4 eV on Ti)", "starting_structure": "a calculated one from the Alexandria database"}, "values": {"neel_temperature_K": 44, "mean_field_temperature_K": 62, "curie_weiss_temperature_K": -9.1, "model_keeps_the_order": true, "magnon_bandwidth_meV": 54, "fastest_magnon_speed_km_per_s": 15, "slowest_magnon_speed_km_per_s": 6.6, "mean_spins_with_what_they_induce_μB": {"Ti": 1.0}, "chief_couplings": [{"pair": "Ti–Ti", "distance_Å": 3.68, "neighbours": 4, "spins": "parallel", "J_meV": 2.21}, {"pair": "Ti–Ti", "distance_Å": 4.73, "neighbours": 2, "spins": "parallel", "J_meV": 0.08}, {"pair": "Ti–Ti", "distance_Å": 5.62, "neighbours": 2, "spins": "opposed", "J_meV": 0.02}, {"pair": "Ti–Ti", "distance_Å": 5.65, "neighbours": 2, "spins": "parallel", "J_meV": 0.03}, {"pair": "Ti–Ti", "distance_Å": 5.67, "neighbours": 4, "spins": "opposed", "J_meV": -0.05}, {"pair": "Ti–Ti", "distance_Å": 6.13, "neighbours": 2, "spins": "opposed", "J_meV": -3.18}, {"pair": "Ti–Ti", "distance_Å": 7.34, "neighbours": 2, "spins": "opposed", "J_meV": -1.33}, {"pair": "Ti–Ti", "distance_Å": 7.37, "neighbours": 2, "spins": "parallel", "J_meV": -1.13}]}, "ground_state": {"method": "r²SCAN+U", "program": "dft", "energy_above_hull_meV_per_atom": 6, "magnetic_order": "antiferromagnetic"}, "notes_on_the_results": {"notes": ["They are fitted to E = −Σ J e·e over pairs of unit vectors, so a positive J favours parallel spins. There are 8 couplings, out to 7.4 Å, which take in those of longer bonds. The fit has no separate term for 2 bonds within that reach, the shortest at 7.34 Å, so their couplings are either missing or taken in by others. The fit misses the energies by 0.01 meV per spin, where those energies span 18 meV per spin.", "All of one atom's couplings add up to: Ti +15.9 meV. In such a sum each counts as positive where it favours this order. In the model, parallel spins lie 9.2 meV per spin above this order, with the structure held.", "In the model this order is stable against every small turn, so no spiral, canting or other order lies lower.", "The remaining notes are on the crystal's structure and ground state.", "The crystal lies 6 meV per atom above another structure of this formula, one from Alexandria in space group C2/m."]}, "run_times": {"this_property": ["r²SCAN+U single point, 20 runs (spin-polarised): from 9 s to 25 s (both of those: 24 atoms, 60 k-points) on 16 vCPUs (AMD EPYC), summing to 5.4 min.", "r²SCAN+U single point (12 atoms, 120 k-points, spin-polarised): 22 s on 4 vCPUs (AMD EPYC).", "UppASD, classical Heisenberg Monte Carlo temperature scan with the model's ground state and spin waves (4 spins and 40 couplings per cell, supercells of some thousands of spins): 16 s on 16 vCPUs (Intel Xeon).", "Together these used 92 vCPU-minutes."]}}